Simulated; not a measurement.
{"series": "Loss of dmae from M(dmae)3 as a radical, in the gas", "what_changes": "the central atom, M", "about": "These values are gathered from the members' own records, and the series may have further members that aren't given here. A pair of members is compared in the methods that have both. The methods disagree on it if two put it in opposite orders, each by more than any stated margin, and it's otherwise too close to tell if one is within that margin. Signs are counted likewise. A percentage is null where the mean size is within the margin. Agreement between methods doesn't show that they're right.", "quantities": [{"quantity": "the reaction's enthalpy at 298 K, in kJ/mol", "methods_and_checks": [{"for": ["Sc(dmae)3", "Y(dmae)3", "La(dmae)3", "Fe(dmae)3", "Ru(dmae)3", "Co(dmae)3", "Ir(dmae)3"], "about": "Single points, in Gaussian bases, on PBE0-D3(BJ) structures, with shared vibrational and spin–orbit terms. CCSD(T) is in a triple-zeta basis, with MP2's correction to quadruple zeta. A member may never have been made. The check that follows covers only the members that are marked as within it. On 30 measured transition metals' bond enthalpies (nearly all to F, Cl or methyl, and none of them to Zr or Hf), ωB97M-V is off by a mean of 18 kJ/mol (4.8%), and passes the marks that were set beforehand."}, {"for": ["Al(dmae)3", "Ga(dmae)3", "In(dmae)3"], "about": "Single points, in Gaussian bases, on PBE0-D3(BJ) structures, with shared vibrational and spin–orbit terms. CCSD(T) is in a triple-zeta basis, with MP2's correction to quadruple zeta. A member may never have been made. The check that follows covers only the members that are marked as within it. On 36 measured main-group bond enthalpies (nearly all to H, halogens or alkyls, and none of them to Ga or In), ωB97M-V is off by a mean of 10 kJ/mol (3.1%), and passes the marks that were set beforehand."}], "members": [{"member": "Sc(dmae)3", "note": "Without the double hybrid the functionals' values of the reaction energy still span 58 kJ/mol, and no CCSD(T) decides between them.", "ωB97M-V": 538.6, "PBE0-D3(BJ)": 493.7, "r²SCAN-D4": 480.1, "ωB97M(2)": 536.3}, {"member": "Y(dmae)3", "note": "Without the double hybrid the functionals' values of the reaction energy still span 63 kJ/mol, and no CCSD(T) decides between them.", "ωB97M-V": 549.8, "PBE0-D3(BJ)": 500.8, "r²SCAN-D4": 486.5, "ωB97M(2)": 535.2}, {"member": "La(dmae)3", "note": "Without the double hybrid the functionals' values of the reaction energy still span 60 kJ/mol, and no CCSD(T) decides between them.", "ωB97M-V": 529.8, "PBE0-D3(BJ)": 486.3, "r²SCAN-D4": 469.4, "ωB97M(2)": 518.1}, {"member": "Fe(dmae)3", "note": "The methods disagree on the spin of Fe(dmae)2: the triplet is lower in ωB97M(2). Every value is for the quintet.", "ωB97M-V": 255.1, "PBE0-D3(BJ)": 244.6, "r²SCAN-D4": 264.7, "ωB97M(2)": 264.5}, {"member": "Ru(dmae)3", "note": "In ωB97M-V the broken-symmetry singlet (a mixture of spins, with ⟨S²⟩ = 0.57 in ωB97M-V) of Ru(dmae)2 is only 9 kJ/mol higher, which is too little to be sure of its spin.", "ωB97M-V": 272.0, "PBE0-D3(BJ)": 235.9, "r²SCAN-D4": 245.6, "ωB97M(2)": 295.4}, {"member": "Co(dmae)3", "note": "The methods disagree on the spin of Co(dmae)3: the quintet is lower in PBE0-D3(BJ). Every value is for the triplet. ", "ωB97M-V": 152.6, "PBE0-D3(BJ)": 147.0, "r²SCAN-D4": 154.7, "ωB97M(2)": 159.1}, {"member": "Ir(dmae)3", "note": "Without the double hybrid the functionals' values of the reaction energy still span 46 kJ/mol, and no CCSD(T) decides between them.", "ωB97M-V": 229.0, "PBE0-D3(BJ)": 194.5, "r²SCAN-D4": 182.6, "ωB97M(2)": 244.5}, {"member": "Al(dmae)3", "ωB97M-V": 531.3, "PBE0-D3(BJ)": 476.0, "r²SCAN-D4": 461.5, "ωB97M(2)": 517.3}, {"member": "Ga(dmae)3", "ωB97M-V": 406.6, "PBE0-D3(BJ)": 372.8, "r²SCAN-D4": 354.1, "ωB97M(2)": 410.8}, {"member": "In(dmae)3", "ωB97M-V": 349.2, "PBE0-D3(BJ)": 312.8, "r²SCAN-D4": 296.3, "ωB97M(2)": 351.2}], "agreement": {"margin": 4.0, "all methods": {"on_each_member's_sign": {"agree": 10, "disagree": 0}, "on_each_pair's_order": {"agree": 42, "disagree": 1, "too_close_to_tell": 2}}, "PBE0-D3(BJ) against ωB97M-V": {"on_each_member's_sign": {"agree": 10, "disagree": 0}, "on_each_pair's_order": {"agree": 43, "disagree": 1, "too_close_to_tell": 1}, "mean_difference": -35.0, "mean_absolute_difference_as_percent_of_the_mean_size": 9.2, "mean_absolute_difference_in_changes_between_members_as_percent_of_their_mean_size": 10.1}, "r²SCAN-D4 against ωB97M-V": {"on_each_member's_sign": {"agree": 10, "disagree": 0}, "on_each_pair's_order": {"agree": 43, "disagree": 1, "too_close_to_tell": 1}, "mean_difference": -41.8, "mean_absolute_difference_as_percent_of_the_mean_size": 11.6, "mean_absolute_difference_in_changes_between_members_as_percent_of_their_mean_size": 17.3}, "ωB97M(2) against ωB97M-V": {"on_each_member's_sign": {"agree": 10, "disagree": 0}, "on_each_pair's_order": {"agree": 43, "disagree": 0, "too_close_to_tell": 2}, "mean_difference": 1.84, "mean_absolute_difference_as_percent_of_the_mean_size": 2.7, "mean_absolute_difference_in_changes_between_members_as_percent_of_their_mean_size": 8.6}}}]}